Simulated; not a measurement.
{"formula": "Ti3Ni2Pt2As4", "space_group": "Pm", "property": "orbital make-up of the electronic states", "method": {"name": "r²SCAN, with Löwdin's projections of the states", "program": "our DFT code", "known_error": "In our tests on 61 crystals, our DFT code and VASP agreed within 0.05 eV on a centre and 1 point on a share nine times in ten, but another choice of orbitals often changes a share by 10 to 60% of itself, and typically moves a centre by 0.1 eV, or by 0.3 for an early metal's d and 0.7 for a metal's p."}, "notes": ["Our DFT code projects the states on free atoms' orbitals, made orthogonal by Löwdin's method, and our own script averages over energy, so counts and shares are approximate.", "A shell's centre is the mean energy of the middle 80% of its filled states, over all its element's atoms, and its marks are the means around their 10% and 90% points. Its count includes its share of the bonds, so a formally empty shell has one too.", "Energies are from the Fermi level, and states are counted down to −12 eV, or −17 for Ti 3d, As 4s and As 4p. A shell may have gaps between its marks, so its centre is a mean and needn't be a level. Weight in a distant band can pull a mark far out, and the centre too.", "Densities of states are of both spins, and are converged to about 5%, except beside narrow peaks and in dips. Those at the Fermi level are averaged over about 0.1 eV, so beside a steep edge they take in its tail.", "The rest of the states lies in shells that aren't named, such as most elements' outer s, or in no orbital, as between the atoms. Most metals' empty p shells aren't projected on, so their neighbours' counts and shares take in part of that weight.", "These states are calculated without spin–orbit coupling, which would split Pt 5d."], "values": {"filled_shells": {"Ti 3d": {"electrons_per_atom": 2.9, "centre_eV": -2.43, "lower_mark_eV": -6.5, "upper_mark_eV": -0.5}, "Ni 3d": {"electrons_per_atom": 8.8, "centre_eV": -2.52, "lower_mark_eV": -4.4, "upper_mark_eV": -1.1}, "Pt 5d": {"electrons_per_atom": 8.8, "centre_eV": -4.21, "lower_mark_eV": -6.3, "upper_mark_eV": -1.8}, "As 4s": {"electrons_per_atom": 1.6, "centre_eV": -12.43, "lower_mark_eV": -13.4, "upper_mark_eV": -7.5}, "As 4p": {"electrons_per_atom": 3.8, "centre_eV": -4.68, "lower_mark_eV": -7.1, "upper_mark_eV": -1.4}}, "states_at_the_fermi_level_per_eV_per_atom": 0.26, "mean_states_per_eV_per_atom_in_ranges_from_the_fermi_level": {"−1.5 to 0 eV": 0.57, "−0.3 to 0 eV": 0.22, "0 to 0.3 eV": 0.64, "0 to 1.5 eV": 0.85}, "shares_at_the_fermi_level_percent": {"Ti 3d": 57, "Ni 3d": 19, "As 4p": 11, "Pt 5d": 8, "As 4s": 1, "the rest": 4}, "states_at_the_fermi_level_per_eV_per_atom_of_its_element": {"Ti 3d": 0.54, "Ni 3d": 0.26, "Pt 5d": 0.11, "As 4s": 0.007, "As 4p": 0.081}}, "structure": {"cell": {"a": 6.305, "b": 3.757, "c": 7.259, "beta": 90.24}, "sites": [["Ti", "1a", 0, 0, 0], ["Ti", "1a", 0.4861, 0, 0.1292], ["Ti", "1b", 0.5649, 0.5, 0.5004], ["Ni", "1a", 0.4036, 0, 0.7625], ["Ni", "1b", 0.6449, 0.5, 0.8685], ["Pt", "1a", 0.873, 0, 0.3877], ["Pt", "1b", 0.1928, 0.5, 0.2488], ["As", "1a", 0.2739, 0, 0.4649], ["As", "1a", 0.783, 0, 0.7121], ["As", "1b", 0.2666, 0.5, 0.9056], ["As", "1b", 0.7695, 0.5, 0.1697]], "relaxed_in": "r²SCAN", "starting_structure": "a calculated one from the Open Quantum Materials Database"}, "ground_state": {"method": "r²SCAN", "program": "our DFT code", "energy_above_hull_meV_per_atom": 67, "magnetic_order": "none"}, "notes_on_the_results": {"notes": ["Within 1.5 eV of the Fermi level the density of states, per eV and atom and averaged over about 0.1 eV, is highest (1.13) at +1.45 eV. Within 1.5 eV of the Fermi level it is lowest (0.21) at −0.30 eV."]}, "run_times": {"this_property": ["Our DFT code, r²SCAN single point with density of states (11 atoms, 300 k-points, 1,782-point k-mesh for the density of states): 87 s on 16 vCPUs (AMD EPYC)."]}}